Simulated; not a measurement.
{"formula": "C14H8Br2", "space_group": "P2_1", "property": "relaxed structure and formation energy", "method": {"name": "r²SCAN+rVV10", "program": "dft", "known_error": "On molecular and organic crystals with hydrogen in our tests, none with a Hubbard U, it put 14 formation energies 0.1 eV per atom below their measured enthalpies, and made volumes 5% too small, on average. Its competing phases and elements may have used any of our builds. Put on one zero, their energies agreed within 0.13 meV per atom in nine of ten, but about one magnetic run in fifty ended in another state."}, "notes": ["The hull is built from a list of measured and predicted phases of these elements, in the same method. Most of those were relaxed by a learned potential and then loosely by DFT, which in a few left the potential's cell as it was.", "The formation energy leaves out zero-point energy, which matters with so much hydrogen.", "The cohesive energy is relative to free atoms, and not to free molecules.", "An organic compound can lie far above the hull and still keep, since its bonds change only over high barriers.", "The groups are judged by their atoms' distances, and leave out bonds to metals.", "A label such as C1 counts that element's sites, in the structure's order.", "The formation energy is relative to graphite, H₂ molecules and solid Br₂.", "Our list of phases has no other structure of this formula, so none was compared.", "In a crystal of molecules, the gap in r²SCAN+rVV10 was typically 35 to 45% narrower than by G₀W₀ in our tests."], "structure": {"cell": {"a": 6.815, "b": 3.886, "c": 20.286, "beta": 94.3}, "sites": [["C", "2a", -0.0031, -0.0016, 0.2842], ["C", "2a", 0.0071, 0.0803, 0.2149], ["C", "2a", 0.0134, 0.2459, 0.0796], ["C", "2a", 0.0371, 0.3422, 0.5812], ["C", "2a", 0.1341, 0.7671, 0.3877], ["C", "2a", 0.1471, 0.8309, 0.8866], ["C", "2a", 0.1557, 0.7472, 0.8194], ["C", "2a", 0.1531, 0.8401, 0.3222], ["C", "2a", 0.1772, 0.5816, 0.6847], ["C", "2a", 0.1702, 0.0739, 0.1136], ["C", "2a", 0.1709, 0.995, 0.1797], ["C", "2a", 0.1899, 0.5, 0.6176], ["C", "2a", 0.327, 0.8264, 0.7862], ["C", "2a", 0.3375, 0.7457, 0.7214], ["H", "2a", 0.0195, 0.3101, 0.0279], ["H", "2a", 0.0491, 0.2783, 0.5297], ["H", "2a", 0.2707, 0.9632, 0.912], ["H", "2a", 0.2892, 0.7776, 0.3007], ["H", "2a", 0.2962, 0.8618, 0.2036], ["H", "2a", 0.3235, 0.5635, 0.5944], ["H", "2a", 0.4483, 0.9524, 0.8143], ["H", "2a", 0.4675, 0.8061, 0.6957], ["Br", "2a", 0.3488, 0.5653, 0.4393], ["Br", "2a", 0.3835, 0.9321, 0.0649]], "relaxed_in": "r²SCAN+rVV10", "before_relaxation": {"source": "a measured one from the Crystallography Open Database", "space_group": "P2_1", "cell": {"a": 6.87, "b": 3.981, "c": 20.5, "beta": 93.81}, "sites": [["C", "2a", 0.0013, 0, 0.284], ["C", "2a", 0.012, 0.0743, 0.2151], ["C", "2a", 0.0176, 0.2258, 0.0808], ["C", "2a", 0.0292, 0.3594, 0.5824], ["C", "2a", 0.1384, 0.78, 0.3864], ["C", "2a", 0.1392, 0.8141, 0.8856], ["C", "2a", 0.1487, 0.7393, 0.8188], ["C", "2a", 0.1569, 0.8448, 0.3219], ["C", "2a", 0.1683, 0.5881, 0.6845], ["C", "2a", 0.1728, 0.0571, 0.1143], ["C", "2a", 0.1731, 0.984, 0.1794], ["C", "2a", 0.1808, 0.5141, 0.6182], ["C", "2a", 0.3169, 0.8237, 0.7849], ["C", "2a", 0.3277, 0.7507, 0.7209], ["H", "2a", 0.0215, 0.2771, 0.0362], ["H", "2a", 0.0389, 0.3088, 0.5379], ["H", "2a", 0.2438, 0.928, 0.9076], ["H", "2a", 0.2724, 0.7869, 0.3025], ["H", "2a", 0.2806, 0.8735, 0.2005], ["H", "2a", 0.2947, 0.5709, 0.5977], ["H", "2a", 0.4223, 0.9325, 0.8075], ["H", "2a", 0.4408, 0.807, 0.6999], ["Br", "2a", 0.3501, 0.5813, 0.4373], ["Br", "2a", 0.3848, 0.9174, 0.066]]}}, "values": {"formation_energy_eV_per_atom": 0.03, "energy_above_hull_meV_per_atom": 154, "cohesive_energy_eV_per_atom": 5.37, "band_gap_eV": 2.97, "gap_is_direct": false, "least_direct_gap_eV": 3.05, "density_g_per_cm3": 2.08, "volume_Å3_per_atom": 11.16, "magnetic_order": "none", "covalent_groups_of_non_metals_per_formula_unit": {"C14H8Br2": 1}, "dimensions_of_bonding": 0, "is_polar": true, "nearest_neighbours_Å": {"C–H": 1.08, "C–C": 1.36, "C–Br": 1.9}, "neighbours": {"C1, C2, C7 and C9": "3 C at 1.41 to 1.45 Å", "C3, C4, C6, C8, C11, C12, C13 and C14": "1 H at 1.08 to 1.09 Å and 2 C at 1.36 to 1.43 Å (C–C–C 118 to 121°)", "C5 and C10": "2 C at 1.37 to 1.40 Å (122° apart) and 1 Br at 1.90 Å", "H1, H2, H3, H4, H5, H6, H7 and H8": "1 C at 1.08 to 1.09 Å", "Br1 and Br2": "1 C at 1.90 Å"}, "lowest_mixture_of_other_formulas": [{"formula": "C", "share_of_atoms": 0.521}, {"formula": "CH4", "space_group": "I-43m", "share_of_atoms": 0.312, "formation_energy_eV_per_atom": -0.258, "structure_is_from": "the Materials Project"}, {"formula": "HBr", "space_group": "Cmc2_1", "share_of_atoms": 0.167, "formation_energy_eV_per_atom": -0.264, "structure_is_from": "the Materials Project"}], "energy_above_that_mixture_meV_per_atom": 154}, "measured": ["Measured at 223 K: a = 6.870 Å, b = 3.981 Å, c = 20.500 Å and β = 93.81° (Yokota et al., Acta Crystallographica E, 2012; COD 2236564). The relaxed volume is 4.2% smaller. In the measured cell, the relaxed fractional coordinates put every atom but H within 0.10 Å of its measured place, and every H within 0.25 Å. A measured place of H is often rough, above all where it was found with X-rays, which hardly see H and put it too near the atom that it is bonded to.", "Measured: volume 11.65 Å³/atom (223 K, diffraction)."], "notes_on_the_results": {"notes": ["DFT reaches this structure both by itself and after a learned potential has taken the relaxation's first steps. No distortion of lower symmetry was looked for, except any that an order of spins or orbitals brings, so the crystal may be unstable against one.", "The strongest bonds, judged by their lengths, form separate C₁₄H₈Br₂ groups, and the shortest contact between those is H–H at 2.25 Å. Between atoms other than H it is C–C at 3.44 Å.", "No moments survive from a start with parallel spins.", "The band gap is indirect, from a point near k = (0, 0.38, 0) to the zone-boundary point k = (0.5, 0.5, −0.5). The least direct gap lies at the zone-boundary point k = (0, 0.5, 0). Here k is in the reciprocal axes of the conventional cell."]}, "run_times": {"relaxation_and_ground_state": ["The learned potential PET-MAD, first guess at the structure, which DFT may not use (48 atoms): 35 s on 4 vCPUs (AMD EPYC).", "r²SCAN+rVV10 single point, 2 runs (48 atoms, 18 k-points, spin-polarised): 11 to 15 s each on 16 vCPUs (AMD EPYC).", "r²SCAN+rVV10 relaxation, 4 runs (48 atoms): from 9 s (18 k-points, 2 steps) to 29 s (18 k-points, 10 steps) on 16 vCPUs (AMD EPYC), summing to 80 s.", "r²SCAN+rVV10 single point with band energies, 3 runs (48 atoms, 18 k-points): from 13 s (bands at 15 k-points) to 18 s (bands at 55 k-points) on 16 vCPUs (AMD EPYC), summing to 46 s.", "Together these used 43 vCPU-minutes."]}}